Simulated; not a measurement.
{"formula": "BaLaAg2", "space_group": "P4/mmm", "property": "electric field gradients and quadrupole couplings", "method": {"name": "r²SCAN", "program": "dft", "known_error": "In our tests on 74 crystals, 83 quadrupole couplings of various elements lay typically 10% from the measured ones, and within 25% four times in five, though small ones can be far off."}, "notes": ["The gradients are for atoms at rest. Vzz is the tensor's principal value of largest size. A coupling is the size of eQVzz/h, for the isotope's tabulated quadrupole moment Q (Stone, IAEA, INDC(NDS)-0833, 2021)."], "caution": "Some of these results are doubtful; see the notes after them.", "values": {"sites": {"Ba": {"Vzz_1e21_V_per_m2": -6.57, "asymmetry": 0.0, "isotope": "137Ba", "quadrupole_coupling_size_MHz": 37.5, "highest_NQR_line_MHz": 18.7}, "La": {"Vzz_1e21_V_per_m2": 5.05, "asymmetry": 0.0, "Vzz_axis": "along c", "isotope": "139La", "quadrupole_coupling_size_MHz": 25.1, "highest_NQR_line_MHz": 5.39}, "Ag": {"Vzz_1e21_V_per_m2": -3.61, "asymmetry": 0.0}}}, "structure": {"cell": {"a": 3.946, "c": 7.928}, "sites": [["Ba", "1a", 0, 0, 0], ["La", "1b", 0, 0, 0.5], ["Ag", "2h", 0.5, 0.5, 0.296]], "relaxed_in": "r²SCAN", "starting_structure": "a calculated one from the Alexandria database"}, "ground_state": {"method": "r²SCAN", "program": "dft", "energy_above_hull_meV_per_atom": 23, "magnetic_order": "none"}, "notes_on_the_results": {"notes": ["At Ba and Ag, a coarser mesh of k-points may change the gradient by up to a quarter, or by 0.04 × 10²¹ V/m² where it is small."]}, "run_times": {"this_property": ["r²SCAN single point with electric field gradients (4 atoms, 7,840 k-points): 18 s on 16 vCPUs (AMD EPYC).", "r²SCAN single point with electric field gradients (4 atoms, 3,150 k-points): 26 s on 4 vCPUs (AMD EPYC).", "Together these used 6.5 vCPU-minutes."]}}